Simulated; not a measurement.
{"formula": "Ba3LaHf2O9", "space_group": "P-3m1", "property": "magnetic ground state among collinear orders", "method": {"name": "r²SCAN", "program": "dft", "known_error": "On oxides and halides that come out as metals without a U in our tests, it told rightly whether a magnet has a net moment or is an antiferromagnet in 25 of 44, and gave moments to 32 of 38 that have no magnetic order. Its competing phases and elements may have used any of our builds. Put on one zero, their energies agreed within 0.13 meV per atom in nine of ten, but about one magnetic run in fifty ended in another state."}, "notes": ["The moments are spins alone, and a site's is that within a sphere whose radius is about 0.4 of its atom's shortest bond.", "A label such as O1 counts that element's sites, in the structure's order.", "The values with spin–orbit coupling rest on a further run, with no atom moved and the spins started along c. All the others leave it out.", "r²SCAN can give a metal moments that are too large, or that the real one lacks, and can choose the wrong order."], "caution": "Some of these results are doubtful; see the notes after them.", "values": {"magnetic_order": "ferromagnetic", "kind_of_order_is_decided_in_this_method": true, "net_moment_μB_per_formula_unit": 1.0, "magnetisation_T": 0.048, "site_moments_μB": {"O1": 0.08, "O2": 0.13}, "spin_polarisation_at_fermi_level_percent": -97, "whole_band_gap_of_the_insulating_spin_eV": 4.69, "with_spin_orbit": {"net_spin_moment_μB_per_formula_unit": 0.93}, "without_it_on_the_same_k_points": {"net_spin_moment_μB_per_formula_unit": 1.0}, "list_of_orders": [{"order": "parallel spins", "energy_meV_per_magnetic_atom": 0}, {"order": "no moments", "energy_meV_per_magnetic_atom": 4.4}]}, "structure": {"cell": {"a": 6.093, "c": 7.581}, "sites": [["Ba", "1a", 0, 0, 0], ["Ba", "2d", "1/3", "2/3", 0.3228], ["La", "1b", 0, 0, 0.5], ["Hf", "2d", "1/3", "2/3", 0.8437], ["O", "3e", 0.5, 0, 0], ["O", "6i", 0.1761, 0.8239, 0.6871]], "relaxed_in": "r²SCAN", "starting_structure": "a calculated one from the Alexandria database"}, "ground_state": {"method": "r²SCAN", "program": "dft", "energy_above_hull_meV_per_atom": 118}, "notes_on_the_results": {"notes": ["By their coarse meshes of k-points, the list's energies can be several meV off.", "The polarisation is averaged over about 0.1 eV, and is negative since it favours the minority spin.", "This is the lowest state found from seven collinear starts. The list's distances and energies, per O, are from rougher runs with fewer k-points, on the structure relaxed from parallel spins. With the full k-points, and relaxed only where that promised a gain, the best other state lies 4.7 meV per O higher.", "The ground state's Fermi level lies about 0.2 eV below a gap of about 4.4 eV, with 1 hole between them for every 15 atoms. It is a half-metal, with its gap in the majority spin. The crystal's carriers and moments are those of holes in its anions' p bands. A functional without exact exchange spreads such holes too far, and so can a hybrid on the same symmetric structure. A real crystal would probably trap them, on single anions or in bonds between two, and not be a magnetic metal."]}}